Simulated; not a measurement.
{"formula": "SrHf7O15", "space_group": "P-1", "property": "relaxed structure and formation energy", "method": {"name": "r²SCAN", "program": "dft", "known_error": "On oxides and halides in our tests, it missed measured formation enthalpies by 0.07 eV per atom and volumes by 1% on average. Its competing phases and elements may have used any of our builds. Put on one zero, their energies agreed within 0.13 meV per atom in nine of ten, but about one magnetic run in fifty ended in another state."}, "notes": ["A learned potential took the relaxation's first steps, and DFT finished it. No distortion of lower symmetry was looked for, except any that an order of spins or orbitals brings, so the crystal may be unstable against one.", "The values with spin–orbit coupling rest on a further run, with no atom moved. All the others leave it out.", "The hull is built from a list of measured and predicted phases of these elements, in the same method. Most of those were relaxed by a learned potential and then loosely by DFT, which in a few left the potential's cell as it was.", "In our tests the cohesive energies of 22 transition metals missed by 0.4 eV per atom on average, and a compound carries its elements' errors in proportion.", "A label such as Hf1 counts that element's sites, in the structure's order.", "The formation energy is relative to fcc Sr (ferromagnetic in r²SCAN, unlike the real metal; the moments lower that metal by about 8 meV per Sr atom), hcp Hf and O₂ molecules.", "Our list of phases has no other structure of this formula, so none was compared.", "The gap in r²SCAN is typically 20 to 30% too narrow, by our tests."], "structure": {"cell": {"a": 7.337, "b": 7.368, "c": 10.238, "alpha": 88.3, "beta": 88.32, "gamma": 90}, "sites": [["Sr", "2i", 0.0049, 0.2524, 0.2426], ["Hf", "2i", 0.0056, 0.2465, 0.7448], ["Hf", "2i", 0.2413, 0.5227, 0.4876], ["Hf", "2i", 0.2432, 0.0137, 0.4957], ["Hf", "2i", 0.2645, 0.0207, 0.9953], ["Hf", "2i", 0.2731, 0.483, 1.0001], ["Hf", "2i", 0.4823, 0.2452, 0.74], ["Hf", "2i", 0.4968, 0.7276, 0.7321], ["O", "2i", 0.031, 0.4754, 0.6169], ["O", "2i", 0.0308, 0.9745, 0.3823], ["O", "2i", 0.0488, 0.9566, 0.116], ["O", "2i", 0.0694, 0.5532, 0.1176], ["O", "2i", 0.2355, 0.2649, 0.8747], ["O", "2i", 0.2523, 0.1951, 0.6407], ["O", "2i", 0.2574, 0.7077, 0.3325], ["O", "2i", 0.2688, 0.2857, 0.3898], ["O", "2i", 0.2709, 0.7731, 0.5978], ["O", "2i", 0.2862, 0.7535, 0.8891], ["O", "2i", 0.3035, 0.2385, 0.1178], ["O", "2i", 0.4536, 0.491, 0.6258], ["O", "2i", 0.462, 0.0048, 0.3604], ["O", "2i", 0.4667, 0.9183, 0.1052], ["O", "2i", 0.476, 0.5317, 0.1283]], "relaxed_in": "r²SCAN", "before_relaxation": {"source": "a calculated one from the Open Quantum Materials Database", "space_group": "P-1", "cell": {"a": 7.32, "b": 7.34, "c": 10.202, "alpha": 88.37, "beta": 88.32, "gamma": 89.99}, "sites": [["Sr", "2i", 0.0048, 0.2536, 0.2419], ["Hf", "2i", 0.0053, 0.2462, 0.7443], ["Hf", "2i", 0.2411, 0.5217, 0.4875], ["Hf", "2i", 0.2445, 0.0124, 0.4956], ["Hf", "2i", 0.264, 0.0205, 0.9941], ["Hf", "2i", 0.2726, 0.4832, 0.9996], ["Hf", "2i", 0.4818, 0.2451, 0.7396], ["Hf", "2i", 0.4967, 0.7275, 0.7326], ["O", "2i", 0.029, 0.4759, 0.617], ["O", "2i", 0.0301, 0.9766, 0.3819], ["O", "2i", 0.0467, 0.9581, 0.1159], ["O", "2i", 0.0686, 0.5544, 0.1174], ["O", "2i", 0.2357, 0.2643, 0.8737], ["O", "2i", 0.2512, 0.1979, 0.6389], ["O", "2i", 0.2573, 0.7104, 0.3337], ["O", "2i", 0.2688, 0.2842, 0.3887], ["O", "2i", 0.2695, 0.7714, 0.5992], ["O", "2i", 0.2858, 0.7534, 0.89], ["O", "2i", 0.3031, 0.2385, 0.1173], ["O", "2i", 0.4551, 0.4909, 0.6253], ["O", "2i", 0.4658, 0.0047, 0.3615], ["O", "2i", 0.4661, 0.9189, 0.1055], ["O", "2i", 0.476, 0.5317, 0.1287]]}}, "values": {"formation_energy_eV_per_atom": -3.696, "energy_above_hull_meV_per_atom": 73, "cohesive_energy_eV_per_atom": 7.56, "band_gap_eV": 4.75, "gap_is_direct": false, "least_direct_gap_eV": 4.77, "density_g_per_cm3": 9.47, "volume_Å3_per_atom": 12.02, "magnetic_order": "none", "formation_energy_with_spin_orbit_eV_per_atom": -3.691, "band_gap_with_spin_orbit_eV": 4.73, "least_direct_gap_with_spin_orbit_eV": 4.73, "dimensions_of_bonding": 3, "is_polar": false, "nearest_neighbours_Å": {"Hf–O": 1.97, "Sr–O": 2.47}, "neighbours": {"Sr": "8 O at 2.47 to 2.58 Å [SrO₈ cube]", "Hf1 and Hf6": "7 O at 2.01 to 2.25 Å", "Hf2 and Hf7": "7 O at 2.03 to 2.49 Å [more O from 2.84 Å]", "Hf3 and Hf4": "7 O (6 at 2.00 to 2.34 and 1 at 2.60 to 2.65 Å) [more O from 2.85 Å]", "Hf5": "7 O (6 at 1.97 to 2.27 and 1 at 2.83 Å)", "O1, O2, O8, O9 and O11": "3 Hf at 2.00 to 2.34 Å and 1 Sr at 2.47 to 2.57 Å", "O3": "3 Hf (1 at 2.03, 1 at 2.07 and 1 at 2.60 Å, the nearest two 135° apart) and 1 Sr at 2.58 Å", "O4": "3 Hf (1 at 1.97, 1 at 2.13 and 1 at 2.83 Å, the nearest two 141° apart) and 1 Sr at 2.56 Å", "O5": "4 Hf at 2.11 to 2.25 Å", "O6 and O7": "3 Hf at 2.03 to 2.13 Å", "O10": "3 Hf (1 at 2.21, 1 at 2.27 and 1 at 2.28 Å) and 1 Sr at 2.56 Å", "O12": "4 Hf (1 at 2.11, 2 at 2.14 and 1 at 2.49 Å)", "O13": "4 Hf (3 at 2.09 to 2.18 and 1 at 2.65 Å)", "O14": "3 Hf (1 at 2.01, 1 at 2.02 and 1 at 2.24 Å)", "O15": "4 Hf at 2.05 to 2.36 Å"}, "shortest_distances_of_other_pairs_Å": {"Hf–Hf": 3.34, "Sr–Hf": 3.52}, "lowest_mixture_of_other_formulas": [{"formula": "HfO2", "space_group": "P2_1/c", "share_of_atoms": 0.783, "formation_energy_eV_per_atom": -3.802, "structure_is_from": "the Materials Project"}, {"formula": "SrHfO3", "space_group": "Pnma", "share_of_atoms": 0.217, "formation_energy_eV_per_atom": -3.652, "structure_is_from": "the Materials Project"}], "energy_above_that_mixture_meV_per_atom": 73}, "notes_on_the_results": {"notes": ["Through its 8 O, Sr shares edges with 12 Hf. Through its 7 O, each Hf shares edges with 0 to 2 Sr and 5 to 7 Hf, and corners with 3 to 6 Hf.", "No moments survive from a start with parallel spins.", "The band gap is indirect, from the zone-boundary point k = (0.5, −0.5, 0) to a point near k = (0.42, 0.06, −0.28). The least direct gap lies at the zone-boundary point k = (0.5, −0.5, 0). Here k is in the reciprocal axes of the conventional cell."]}, "run_times": {"relaxation_and_ground_state": ["The learned potential PET-MAD, first guess at the structure, which DFT may not use (46 atoms): 14 s on 4 vCPUs (AMD EPYC).", "r²SCAN single point, 2 runs (46 atoms): 30 s (72 k-points) and 33 s (24 k-points, spin-polarised) on 16 vCPUs.", "r²SCAN single point (46 atoms, 12 k-points): 31 s on 4 vCPUs (AMD EPYC).", "r²SCAN relaxation (46 atoms, 24 k-points, 6 steps): 35 s on 16 vCPUs (AMD EPYC).", "r²SCAN single point with band energies, 3 runs (46 atoms, 18 k-points): from 57 s (bands at 15 k-points) to 1.8 min (bands at 74 k-points) on 4 vCPUs, summing to 4.2 min.", "r²SCAN+SOC single point with band energies (46 atoms, 12 k-points, bands at 13 k-points): 67 s on 16 vCPUs (AMD EPYC).", "Together these used 64 vCPU-minutes."]}}